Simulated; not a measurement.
{"formula": "Ni8GeP2", "space_group": "Immm", "property": "plasma frequency and Fermi velocity", "method": {"name": "r²SCAN", "program": "The DFT code and BoltzTraP2 26.3.1", "known_error": "In our tests on 28 metals, its plasma frequencies missed the measured ones by 13% in the median and were mostly too high, most of all in the magnets Fe and FeSn, at 1.7 and 2.6 times the measured."}, "notes": ["BoltzTraP2 interpolated the bands from 2002 irreducible k-points. The sums over the Fermi surface are at 300 K, without spin–orbit coupling. The plasma frequency is Drude's, unscreened. All electrons are taken to have one mean free path λ, which isn't calculated. Correlations that make electrons heavier are left out."], "values": {"plasma_frequency_eV": 3.26, "rms_fermi_velocity_1e5_m_per_s": 2.71, "resistivity_times_mean_free_path_1e-16_ohm_m2": 14.0, "lowest_plasma_frequency_eV": 2.74, "highest_plasma_frequency_eV": 3.83, "resistivity_times_mean_free_path_along_best_axis_1e-16_ohm_m2": 10.9, "resistivity_times_mean_free_path_along_worst_axis_1e-16_ohm_m2": 18.1}, "structure": {"cell": {"a": 3.537, "b": 6.296, "c": 10.792}, "sites": [["Ni", "4g", 0, 0.3046, 0], ["Ni", "4i", 0, 0, 0.1453], ["Ni", "8l", 0, 0.2189, 0.3324], ["Ge", "2b", 0, 0.5, 0.5], ["P", "4j", 0.5, 0, 0.3222]], "relaxed_in": "r²SCAN", "starting_structure": "a calculated one from the Alexandria database"}, "ground_state": {"method": "r²SCAN", "program": "dft", "energy_above_hull_meV_per_atom": 68, "magnetic_order": "none"}, "notes_on_the_results": {"notes": ["The plasma frequency is 3.83 eV along b, 3.11 along c and 2.74 along a, with a root mean square of 3.26. On their own k-mesh, these sums have 0.60 states per eV and atom at the Fermi level.", "The resistivity times λ is 10.9 × 10⁻¹⁶ Ω m² along b, 15.0 along c and 18.1 along a, with a harmonic mean of 14.0."]}, "run_times": {"this_property": ["r²SCAN single point with band energies, 8 runs (11 atoms, 432 k-points): from 10 s (bands at 290 k-points) to 69 s (bands at 1,001 k-points) on 16 vCPUs, summing to 3.8 min.", "BoltzTraP2, band interpolation and Boltzmann transport, 4 runs (11 atoms, 8 bands): from 5 s (112 irreducible k-points) to 20 s (2,002 irreducible k-points) on 4 vCPUs (Intel Xeon), summing to 37 s.", "Together these used 63 vCPU-minutes."]}}